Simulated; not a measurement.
{"material": "amorphous As₂₂Se₇₈", "nominal_atomic_percent": {"As": 22.0, "Se": 78.0}, "how_its_cells_were_made": "A learned potential (a NEP) cooled 6 melts of about 100 atoms (starting temperature 1200 K) at 0.7 K/ps, under 0.3 GPa, and another, PET-MAD, annealed them. VASP, in r²SCAN+rVV10 without spin, then relaxed each glass's atoms and volume at 0 K. The melts were cooled under a load, which was chosen to bring six trial glasses near their measured densities. So fast a quench leaves more disorder than a real glass has, and the composition may really crystallise or unmix.", "cell": "Number 2 of 6. One cell's values scatter about the glass's.", "atoms_in_the_cell": {"As": 22, "Se": 78}, "structure": {"method": "A learned potential's quench, last relaxed in r²SCAN+rVV10 by our DFT code.", "cubic_cell_side_angstrom": 14.565, "positions_angstrom": {"As": [[9.21, 7.9, 1.62], [13.54, 13.21, 2.41], [7.49, 10.26, 9.16], [12.31, 12.44, 10.66], [14.06, 10.15, 6.45], [8.26, 13.04, 3.92], [12.26, 6.73, 5.79], [8.61, 12.95, 7.48], [6.21, 5.57, 14.23], [11.92, 14.43, 13.86], [2.43, 13.42, 6.5], [7.34, 2.54, 2.12], [5.01, 10.83, 12.47], [10.44, 3.82, 6.7], [2.53, 10.21, 7.76], [8.02, 4.37, 10.68], [7.54, 12.5, 13.7], [11.46, 14.32, 4.86], [10.67, 3.67, 3.38], [11.34, 6.35, 13.42], [4.65, 2.28, 4.25], [13.96, 9.65, 1.25]], "Se": [[5.89, 0.73, 2.82], [10.33, 3.67, 10.58], [6.05, 2.95, 8.05], [4.9, 1.44, 11.24], [4.32, 13.83, 10.62], [3.21, 1.09, 7.17], [6.82, 12.92, 5.88], [0.89, 12.57, 14.34], [0.57, 3.43, 13.72], [7.4, 10.42, 12.47], [1.53, 11.59, 12.22], [1.78, 1.49, 8.96], [12.23, 3.1, 5.13], [10.72, 12.87, 12.45], [3.21, 7.11, 2.96], [10.32, 12.18, 4.86], [5.22, 9.52, 9.71], [7.53, 11.03, 2.77], [14.4, 1.73, 7.52], [12.55, 1.48, 8.87], [3.94, 9.4, 14.08], [14.04, 7.77, 7.11], [5.24, 12.35, 14.38], [2.99, 7.43, 13.19], [11.72, 13.82, 8.73], [10.55, 10.91, 9.92], [3.78, 13.5, 4.48], [2.37, 4.88, 9.23], [9.13, 1.78, 3.59], [10.85, 8.61, 5.16], [10.86, 8.72, 13.37], [7.48, 6.85, 2.89], [2.78, 3.06, 2.92], [1.74, 10.33, 5.48], [7.57, 4.75, 8.33], [2.13, 4.78, 6.95], [5.32, 7.5, 8.42], [11.43, 5.68, 7.83], [1.19, 1.47, 3.67], [11.74, 9.47, 8.56], [9.53, 5.17, 4.89], [13.31, 6.46, 0.29], [1.4, 10.97, 1.4], [6.06, 4.08, 3.5], [13.78, 0.28, 12.32], [4.31, 5.24, 6.06], [3.99, 4.62, 14.01], [5.99, 7.51, 1.16], [8.92, 11.67, 1.0], [12.29, 11.16, 2.09], [9.65, 5.8, 0.47], [14.36, 8.68, 3.43], [2.35, 7.33, 9.46], [10.37, 1.69, 13.69], [13.7, 13.41, 4.83], [12.84, 9.3, 12.18], [9.01, 0.8, 7.63], [11.57, 0.07, 2.45], [6.05, 6.73, 12.1], [11.24, 7.8, 2.96], [4.53, 2.46, 0.25], [3.99, 7.39, 5.16], [2.07, 14.01, 2.92], [1.34, 7.79, 11.5], [0.38, 11.07, 8.51], [7.35, 9.94, 6.74], [1.97, 13.48, 10.92], [0.91, 6.65, 3.12], [8.29, 6.65, 11.38], [7.23, 12.66, 9.45], [3.97, 12.11, 7.77], [7.24, 1.78, 6.44], [9.82, 1.54, 11.4], [6.1, 1.65, 13.25], [12.87, 8.07, 10.25], [7.49, 7.66, 7.46], [13.89, 2.58, 11.92], [13.55, 4.18, 0.72]]}}, "density": {"method": "The volume that VASP's r²SCAN+rVV10 gave after the learned potential's quench.", "known_error": "It was about 4% under the measured density in 32 chalcogenide glasses and films.", "g_per_cm3": 4.2}, "thermal_conductivity": {"method": "Calculated by the harmonic theory of Allen and Feldman, in r²SCAN+rVV10 without spin, by our plane-wave PAW DFT code. That relaxed the cell's atoms again at its volume, to 0.003 eV/Å, and found its force constants by perturbation theory, at 300 eV and Γ. They were interpolated to 4×4×4 wavevectors, with the long-ranged forces of the Born charges. A mode's diffusivity sums its couplings to the others by the heat flux, and we gave that sum's delta function a Gaussian's standard deviation of 0.36 meV, which is four spacings of the lower half of the modes. The modes have Bose–Einstein statistics, and the structure is frozen at every temperature. Anharmonicity, the long free paths of sound waves, any electrons' heat and a film's interfaces are left out.", "known_error": "It usually reads low, and it failed its check on changes. For about 35 chalcogenide glasses and films at room temperature, it gave a median of about 0.75 of the measured value, and 0.6 to 1.15 for eight in ten. Most bulk selenides read about 0.7, as did Ge₂Sb₂Te₅, the best-measured film, while one laboratory's films and two Te-rich glasses mostly read high. It followed the changes among bulk Ge–Ga–Se glasses, but among like tellurides it did worse than assuming none. Other temperatures are unchecked, and many such glasses soften or crystallise below 600 K.", "at_300_k_w_per_m_k": 0.135, "along_x_y_and_z_at_300_k_w_per_m_k": [0.132, 0.144, 0.128], "by_temperature_w_per_m_k": {"100 K": 0.122, "150 K": 0.129, "200 K": 0.132, "250 K": 0.134, "300 K": 0.135, "400 K": 0.136, "500 K": 0.136, "600 K": 0.137}}, "dielectric_response": {"method": "Perturbation theory in r²SCAN+rVV10 by our DFT code, on one shifted k-point, with the ions' part from the harmonic modes at Γ. One soft mode can dominate that part in a cell.", "known_error": "These weren't checked against measurements, and defect levels in a quenched cell's gap can inflate them. In 99 chalcogenide cells the electronic constant was a median 6% above that of a method in VASP, and the static one 9%.", "electronic_dielectric_constant": 7.57, "static_dielectric_constant": 9.94, "mean_born_charges_e": {"As": 1.72, "Se": -0.49}}, "run_times": ["r²SCAN+rVV10 relaxation, perturbation theory with a field and Allen–Feldman sums in our DFT code (100 atoms): 1,105 s on 16 vCPUs (AMD EPYC)."]}